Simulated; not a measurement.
{"material": "amorphous Si₅₃C₄₇ at 2.259 g/cm³", "nominal_atomic_percent": {"C": 47.0, "Si": 53.0}, "how_its_cells_were_made": "Learned potentials (NEPs) cooled 6 melts of about 100 atoms (starting temperature 3200 to 3600 K) at 29 to 500 K/ps, at the stated density. Of several coolings of each, the amorphous one of lowest energy was annealed by the learned potential PET-MAD. The amorphous ones were 6 from the NEP fitted to PBEsol. VASP, in r²SCAN+rVV10 without spin, then relaxed each glass's atoms at 0 K. Springs hindered gas molecules from forming while it was hot. The density is an input. So fast a quench leaves far more dangling bonds than a real film has, and the composition may really crystallise or unmix.", "cell": "Number 2 of 5. One cell's values scatter about the glass's.", "atoms_in_the_cell": {"C": 47, "Si": 53}, "structure": {"method": "A learned potential's quench, last relaxed in r²SCAN+rVV10 by our DFT code.", "cubic_cell_side_angstrom": 11.47, "positions_angstrom": {"C": [[2.08, 1.41, 5.61], [10.9, 6.77, 8.25], [6.19, 9.78, 0.65], [4.86, 6.92, 11.26], [5.08, 1.14, 11.29], [7.55, 7.33, 10.58], [5.05, 7.16, 8.21], [2.13, 7.83, 6.87], [10.69, 7.73, 0.03], [9.96, 3.54, 8.12], [3.64, 4.61, 6.79], [8.13, 7.19, 3.98], [8.34, 5.84, 6.79], [2.95, 10.84, 7.75], [0.51, 9.36, 8.87], [7.75, 10.42, 5.02], [2.41, 2.08, 0.77], [10.2, 8.46, 6.03], [9.31, 11.22, 7.62], [2.04, 6.95, 10.02], [3.77, 5.07, 2.1], [5.05, 8.1, 2.94], [2.08, 7.89, 1.51], [3.22, 6.63, 4.43], [3.37, 10.48, 1.07], [4.96, 9.19, 5.96], [0.13, 10.8, 1.35], [11.15, 6.73, 3.22], [9.03, 4.88, 0.16], [1.19, 4.14, 8.93], [0.21, 1.11, 8.4], [3.46, 9.85, 11.02], [3.57, 4.21, 10.44], [7.9, 8.8, 7.73], [5.19, 0.75, 6.18], [6.98, 4.79, 9.33], [0.81, 4.97, 0.67], [5.68, 5.97, 5.17], [10.79, 2.25, 11.08], [1.1, 3.69, 3.38], [4.35, 0.85, 3.3], [3.63, 3.74, 5.39], [9.54, 10.74, 10.3], [5.93, 10.55, 8.87], [5.08, 11.17, 3.46], [0.82, 4.92, 5.89], [3.36, 1.9, 8.66]], "Si": [[3.55, 2.28, 10.6], [0.58, 1.35, 0.84], [5.25, 10.66, 10.69], [1.83, 5.09, 10.47], [0.28, 8.21, 7.25], [7.95, 9.73, 1.5], [6.87, 1.92, 11.24], [9.22, 7.37, 7.33], [4.04, 1.72, 5.17], [0.21, 7.66, 9.79], [3.75, 0.89, 1.42], [11.01, 0.07, 3.13], [4.94, 9.84, 2.11], [9.21, 1.18, 10.46], [5.94, 8.86, 7.69], [10.11, 9.71, 0.36], [0.29, 5.29, 4.08], [3.38, 6.98, 2.6], [10.83, 10.86, 8.86], [3.09, 3.77, 8.5], [5.88, 10.8, 5.19], [2.32, 6.17, 5.97], [3.16, 7.89, 11.3], [8.83, 10.27, 3.58], [11.43, 2.75, 9.36], [8.05, 10.36, 8.83], [3.09, 7.64, 8.55], [11.4, 4.92, 7.67], [8.32, 4.61, 8.15], [4.81, 7.7, 4.77], [1.63, 11.2, 4.61], [8.83, 9.86, 6.39], [6.15, 6.48, 9.69], [1.78, 3.28, 5.1], [9.89, 7.92, 4.13], [9.85, 1.54, 7.94], [0.39, 6.82, 1.41], [6.39, 7.88, 0.36], [11.1, 2.56, 2.69], [4.61, 0.38, 7.86], [3.02, 9.58, 6.31], [4.26, 5.05, 4.13], [5.11, 5.75, 6.94], [2.46, 9.8, 9.23], [1.78, 9.86, 1.86], [7.5, 6.15, 5.26], [1.98, 0.99, 7.59], [7.01, 7.77, 2.67], [9.09, 6.63, 11.21], [7.22, 4.3, 11.16], [4.76, 5.11, 0.33], [10.54, 3.88, 0.66], [2.1, 3.96, 1.76]]}}, "density": {"method": "It's an input.", "g_per_cm3": 2.26}, "pressure": {"method": "The static pressure at that density, in r²SCAN+rVV10 by our DFT code.", "known_error": "It was within 1.5 GPa of VASP's in 19 films. It depends on the quench, and isn't a prediction of a deposited film's stress.", "caution": "Some of these results are doubtful; see the notes after them.", "gpa": -15.1, "notes_on_the_results": {"caution": ["At this density the quenched network is strongly stretched, so the values below aren't those of a film that is free of stress."]}}, "thermal_conductivity": {"method": "Calculated by the harmonic theory of Allen and Feldman, in r²SCAN+rVV10 without spin, by our plane-wave PAW DFT code. That relaxed the cell's atoms again at its volume, to 0.003 eV/Å, and found its force constants by perturbation theory, at 500 eV and the k-point (¼, ¼, ¼). They were interpolated to 4×4×4 wavevectors. The long-ranged forces of the Born charges are left out in this cell, where the filled and empty levels at that k-point, which may be a defect's, lie within 0.5 eV, and the levels there are smeared by 0.05 eV. A mode's diffusivity sums its couplings to the others by the heat flux, and we gave that sum's delta function a Gaussian's standard deviation of 1.5 meV, which is four spacings of the lower half of the modes. The modes have Bose–Einstein statistics, and the structure is frozen at every temperature. Anharmonicity, the long free paths of sound waves, any electrons' heat and a film's interfaces are left out.", "known_error": "It failed its check, and can read far too low. For 17 films of silicon nitride, silicon and carbon at room temperature, it gave a median 0.7 of the measured value, and 0.4 to 1.0 for eight in ten. It told them apart no better than one constant does. Hydrogenated silicon came out at a third of the measured value, and a bulk diamond-like carbon at under a tenth. Three carbon films read 0.8 to 1.5 at room temperature, and 0.4 to 0.9 at 100 K.", "cautions": ["Some of these results are doubtful; see the notes after them."], "at_300_k_w_per_m_k": 0.973, "along_x_y_and_z_at_300_k_w_per_m_k": [0.938, 0.958, 1.02], "by_temperature_w_per_m_k": {"100 K": 0.436, "150 K": 0.661, "200 K": 0.81, "250 K": 0.908, "300 K": 0.973, "400 K": 1.05, "500 K": 1.09, "600 K": 1.12}, "notes_on_the_results": {"cautions": ["In this cell, halving or doubling the Gaussian changes the value at 100 K by 20%."]}}, "notes_on_the_results": {"remarks": ["At this density 1 of the 6 melts ended with a large hole, or with no network that runs through the cell in all three directions, and is left out.", "The cells that count have small voids, as 4% of their volume lies over 2.5 Å from any atom."]}, "run_times": ["r²SCAN+rVV10 relaxation, perturbation theory and Allen–Feldman sums in our DFT code (100 atoms): 577 s on 16 vCPUs (AMD EPYC)."]}